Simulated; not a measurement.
{"formula": "Mn2ZnGa", "space_group": "Pmmn", "property": "relaxed structure and formation energy", "method": {"name": "r²SCAN", "program": "dft", "known_error": "On magnetic metals in our tests, it missed measured formation enthalpies by 0.08 eV per atom and volumes by 2% on average. Its competing phases and elements may have used any of our builds. Put on one zero, their energies agreed within 0.13 meV per atom in nine of ten, but about one magnetic run in fifty ended in another state."}, "notes": ["The hull is built from a list of measured and predicted phases of these elements, in the same method. Most of those were relaxed by a learned potential and then loosely by DFT, which in a few left the potential's cell as it was.", "In our tests the cohesive energies of 22 transition metals missed by 0.4 eV per atom on average, and a compound carries its elements' errors in proportion.", "The states at the Fermi level are averaged over about 0.1 eV.", "The formation energy is relative to antiferromagnetic δ-Mn (lower in r²SCAN than its usual form), hcp Zn and α-Ga.", "r²SCAN can give a metal moments that are too large, or that the real one lacks, and can choose the wrong order.", "r²SCAN's large moments on Mn made several metals' volumes over 5% too large in our tests."], "structure": {"origin_choice": 2, "cell": {"a": 3.899, "b": 7.229, "c": 4.019}, "sites": [["Mn", "4e", 0.25, 0.5, 0.2455], ["Zn", "2a", 0.25, 0.25, 0.7407], ["Ga", "2b", 0.25, 0.75, 0.7313]], "relaxed_in": "r²SCAN", "before_relaxation": {"source": "a calculated one from the Alexandria database", "space_group": "Fm-3m", "cell": {"a": 6.046}, "sites": [["Mn", "8c", 0.25, 0.25, 0.25], ["Zn", "4a", 0, 0, 0], ["Ga", "4b", 0.5, 0.5, 0.5]]}}, "values": {"formation_energy_eV_per_atom": -0.171, "energy_above_hull_meV_per_atom": null, "cohesive_energy_eV_per_atom": 2.86, "band_gap_eV": 0.0, "states_at_fermi_level_per_eV_per_atom": 0.5, "unenhanced_sommerfeld_coefficient_mJ_per_K2_per_mol_of_atoms": 1.18, "density_g_per_cm3": 7.18, "volume_Å3_per_atom": 14.16, "magnetic_order": "antiferromagnetic", "kind_of_order_is_decided_in_this_method": true, "net_moment_μB_per_formula_unit": 0.0, "dimensions_of_bonding": 3, "is_polar": false, "nearest_neighbours_Å": {"Mn–Ga": 2.66, "Mn–Zn": 2.66}, "neighbours": {"Mn": "4 Zn (2 at 2.66, 1 at 2.69 and 1 at 2.72 Å), 4 Ga (3 at 2.66 and 1 at 2.74 Å) and 4 Mn (2 at 2.77 and 2 at 2.83 Å) [cuboctahedron]", "Zn": "8 Mn (4 at 2.66, 2 at 2.69 and 2 at 2.72 Å) and 4 Ga (2 at 2.72 and 2 at 2.88 Å) [cuboctahedron]", "Ga": "8 Mn (6 at 2.66 and 2 at 2.74 Å) and 4 Zn (2 at 2.72 and 2 at 2.88 Å) [cuboctahedron]"}, "shortest_distances_of_other_pairs_Å": {"Zn–Zn": 3.9, "Ga–Ga": 3.9}, "lowest_mixture_of_other_formulas": [{"formula": "MnGa", "space_group": "P4/mmm", "share_of_atoms": 0.5, "formation_energy_eV_per_atom": -0.236, "structure_is_from": "the Materials Project"}, {"formula": "MnZn", "space_group": "Pm-3m", "share_of_atoms": 0.5, "formation_energy_eV_per_atom": -0.111, "structure_is_from": "the Materials Project"}], "energy_above_that_mixture_meV_per_atom": 2}, "notes_on_the_results": {"notes": ["A learned potential took the first steps in at least one of the crystal's relaxations, and DFT finished the one that gave this structure. The crystal may be unstable against a distortion of lower symmetry.", "The starting structure has space group Fm-3m with 4 atoms in the primitive cell.", "Against the structure on which the magnetic orders were first compared, the change to the lowest one's structure strains the crystal by up to 17.0% and shifts atoms by up to 0.08 Å.", "The search for the ground state also went on from the structure and moments of another calculation of this crystal, which had ended lower than its usual starts, and whose times aren't counted here. That calculation began from its own structure, in space group I4/mmm, which may have been a measured one."]}, "run_times": {"relaxation_and_ground_state": ["The learned potential PET-OMat, first guess at the structure, which DFT may not use (4 atoms): 10 s on 4 vCPUs (AMD EPYC).", "r²SCAN single point, 12 runs (spin-polarised): from 4 s (4 atoms, 8×8×8 k-mesh, light settings) to 30 s (8 atoms, 810 k-points) on 4 vCPUs, summing to 2.0 min.", "r²SCAN single point (8 atoms, 2,048 k-points, spin-polarised): 7 s on 16 vCPUs (AMD EPYC).", "r²SCAN relaxation (4 atoms, 9×9×9 k-mesh, spin-polarised, 8 steps): 9 s on 4 vCPUs (AMD EPYC).", "r²SCAN relaxation, 8 runs (spin-polarised): from 6 s (8 atoms, 392 k-points, 6 steps) to 24 s (8 atoms, 360 k-points, 8 steps) on 16 vCPUs, summing to 2.0 min.", "r²SCAN single point, 3 runs (16 atoms, 396 k-points, spin-polarised): 53 s to 3.8 min each on 4 vCPUs (Intel Xeon), summing to 5.8 min.", "r²SCAN relaxation, 2 runs (16 atoms, 168 k-points, spin-polarised): 63 s (5 steps) and 3.0 min (8 steps) on 4 vCPUs (Intel Xeon).", "r²SCAN relaxation (16 atoms, 396 k-points, spin-polarised, 4 steps): 53 s on 16 vCPUs (Intel Xeon).", "r²SCAN single point with band energies (16 atoms, 396 k-points, bands at 198 k-points, spin-polarised): 2.5 min on 4 vCPUs (Intel Xeon).", "Together these used 1.8 vCPU-hours."]}}